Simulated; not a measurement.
{"series": "W(CH3)6* → W(CH2)(CH3)5* + H*, on the clean faces of conductors", "what_changes": "the face", "about": "These values are gathered from the members' own records, and the series may have further members that aren't given here. A pair of members is compared in the methods that have both. The methods disagree on it if two put it in opposite orders, each by more than any stated margin, and it's otherwise too close to tell if one is within that margin. Signs are counted likewise. A percentage is null where the mean size is within the margin. Agreement between methods doesn't show that they're right.", "quantities": [{"quantity": "the reaction's energy, in eV", "methods_and_checks": ["Plane-wave PAW DFT. rev-vdW-DF2 made the structures and vibrations, from starts that learned potentials proposed, and r²SCAN+rVV10, optB88-vdW and RPBE are single points on those structures. optB88-vdW is close kin to rev-vdW-DF2, so their agreement shows little, and RPBE has no dispersion, so it binds large fragments too weakly. A star marks what is adsorbed. Each fragment is alone in its cell on a clean face, where a film that grows is crowded and rough. Energies are electronic, with no zero-point energy unless they say so. Against 9 binding energies of H, O and small molecules on Ru, Rh and Ir, derived from measurements, the mean absolute error was 0.33 eV (29% of the mean size) in rev-vdW-DF2, 0.49 (43%) in r²SCAN+rVV10, 0.33 (29%) in optB88-vdW and 0.29 (25%) in RPBE. In rev-vdW-DF2, all of them were too strong. RPBE's error is mostly that of NH₃ and two alkanes, which it binds too weakly or not at all. In rev-vdW-DF2, 7 differences between them of over 0.2 eV (0.61 on average) were 25% off, and 100% had the right sign. So rev-vdW-DF2 missed our pass mark (0.2 eV and 25%, with differences under 50% off and 85% right in sign). Trends between faces are barely tested. No measured case had a halogen, a precursor or a large ligand, or was on Mo or a compound. In all 26 whole reactions that were checked against tabulated enthalpies (of metal halides, carbonyls and RuO₄), all four methods put the way from the gaseous precursor to the film too far uphill, by a mean 1.6 to 1.9 eV a molecule (47% to 57% of the mean size). Their spread doesn't show this error, and how it's shared among the steps is unknown."], "members": [{"member": "W(110)", "note": "W(CH3)6* is taken as it lands from the gas, with no full bond from its W to the slab. A form with one may be much lower, and may be the one in which it lands on another face.", "rev-vdW-DF2": -3.23, "r²SCAN+rVV10": -3.65, "optB88-vdW": -2.73, "RPBE": -1.92}, {"member": "tetragonal WSi₂(112)", "note": "W(CH3)6* is taken as it lands from the gas, with no full bond from its W to the slab. A form with one may be much lower, and may be the one in which it lands on another face.", "rev-vdW-DF2": -1.09, "r²SCAN+rVV10": -1.27, "optB88-vdW": -1.08, "RPBE": -0.9}], "agreement": {"margin": 0.05, "all methods but RPBE": {"on_each_member's_sign": {"agree": 2, "disagree": 0}, "on_each_pair's_order": {"agree": 1, "disagree": 0}}, "all methods": {"on_each_member's_sign": {"agree": 2, "disagree": 0}, "on_each_pair's_order": {"agree": 1, "disagree": 0}}, "r²SCAN+rVV10 against rev-vdW-DF2": {"on_each_member's_sign": {"agree": 2, "disagree": 0}, "on_each_pair's_order": {"agree": 1, "disagree": 0}, "mean_difference": -0.3, "mean_absolute_difference_as_percent_of_the_mean_size": 13.9, "mean_absolute_difference_in_changes_between_members_as_percent_of_their_mean_size": 11.2}, "optB88-vdW against rev-vdW-DF2": {"on_each_member's_sign": {"agree": 2, "disagree": 0}, "on_each_pair's_order": {"agree": 1, "disagree": 0}, "mean_difference": 0.255, "mean_absolute_difference_as_percent_of_the_mean_size": 11.8, "mean_absolute_difference_in_changes_between_members_as_percent_of_their_mean_size": 22.9}, "RPBE against rev-vdW-DF2": {"on_each_member's_sign": {"agree": 2, "disagree": 0}, "on_each_pair's_order": {"agree": 1, "disagree": 0}, "mean_difference": 0.75, "mean_absolute_difference_as_percent_of_the_mean_size": 34.7, "mean_absolute_difference_in_changes_between_members_as_percent_of_their_mean_size": 52.3}}}, {"quantity": "the barrier, as the rise from the reactants to the highest of them, the top and the products, in eV", "methods_and_checks": ["Plane-wave PAW DFT. rev-vdW-DF2 made the structures and vibrations, from starts that learned potentials proposed, and r²SCAN+rVV10, optB88-vdW and RPBE are single points on those structures. optB88-vdW is close kin to rev-vdW-DF2, so their agreement shows little, and RPBE has no dispersion, so it binds large fragments too weakly. A star marks what is adsorbed. Each fragment is alone in its cell on a clean face, where a film that grows is crowded and rough. Energies are electronic, with no zero-point energy unless they say so. Against 15 barriers of small molecules on Ru, Rh, Ir and NiAl, derived from measurements (three are those of functionals that match molecular beams, one of them RPBE), the mean absolute error was 0.41 eV (46% of the mean size) in rev-vdW-DF2, 0.50 (55%) in r²SCAN+rVV10, 0.35 (39%) in optB88-vdW and 0.16 (18%) in RPBE. On average rev-vdW-DF2 put the 7 from the gas 0.56 eV (77%) too low, the 5 splittings on the surface 0.29 eV (31%) too low and the 3 recombinations 0.28 eV (22%) too high. In rev-vdW-DF2, 29 differences between them of over 0.2 eV (0.87 on average) were 58% off, and 86% had the right sign. So rev-vdW-DF2 missed our pass mark (0.2 eV and 25%, with differences under 50% off and 85% right in sign). RPBE met it. Trends between faces are barely tested. No measured case had a halogen, a precursor or a large ligand, or was on Mo or a silicide. In all 26 whole reactions that were checked against tabulated enthalpies (of metal halides, carbonyls and RuO₄), all four methods put the way from the gaseous precursor to the film too far uphill, by a mean 1.6 to 1.9 eV a molecule (47% to 57% of the mean size). Their spread doesn't show this error, and how it's shared among the steps is unknown."], "members": [{"member": "W(110)", "note": "W(CH3)6* is taken as it lands from the gas, with no full bond from its W to the slab. A form with one may be much lower, and may be the one in which it lands on another face.", "rev-vdW-DF2": 0.41, "r²SCAN+rVV10": 0.43, "optB88-vdW": 0.47, "RPBE": 0.58}, {"member": "tetragonal WSi₂(112)", "note": "On the lowest proposed path DFT couldn't converge this step's saddle, so the barrier is only an estimate, which may be too high or too low. W(CH3)6* is taken as it lands from the gas, with no full bond from its W to the slab. A form with one may be much lower, and may be the one in which it lands on another face.", "optB88-vdW": 0.73, "RPBE": 1.12}]}]}